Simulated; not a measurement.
{"formula": "Ba2BiMgO6", "space_group": "Fm-3m", "property": "orbital make-up of the electronic states", "method": {"name": "r²SCAN, with Löwdin's projections of the states", "program": "our DFT code", "known_error": "In our tests on 61 crystals, our DFT code and VASP agreed within 0.05 eV on a centre and 1 point on a share nine times in ten, but another choice of orbitals often changes a share by 10 to 60% of itself, and typically moves a centre by 0.1 eV, or by 0.3 for an early metal's d and 0.7 for a metal's p."}, "notes": ["Our DFT code projects the states on free atoms' orbitals, made orthogonal by Löwdin's method, and our own script averages over energy, so counts and shares are approximate.", "A shell's centre is the mean energy of the middle 80% of its filled states, over all its element's atoms, and its marks are the means around their 10% and 90% points. Its count includes its share of the bonds, so a formally empty shell has one too.", "What a shell has below the lowest energy that is counted, as in the 2s bands of N, O and F, is left out, so its count can be short.", "Energies are from the Fermi level, and states are counted down to −12 eV, or −17 for Ba 5p and Bi 6s. A shell may have gaps between its marks, so its centre is a mean and needn't be a level. Weight in a distant band can pull a mark far out, and the centre too.", "Densities of states are of both spins, and are converged to about 5%, except beside narrow peaks and in dips. Those at the Fermi level are averaged over about 0.1 eV, so beside a steep edge they take in its tail.", "The rest of the states lies in shells that aren't named, such as most elements' outer s, or in no orbital, as between the atoms. Most metals' empty p shells aren't projected on, so their neighbours' counts and shares take in part of that weight.", "The empty d shell of Ba is projected on for the shares, and not for the counts.", "The d shell of Ba is wide enough to take in part of the neighbours' states, so its weight at the Fermi level can be too high.", "These states are calculated without spin–orbit coupling, which would split Ba 5p and Bi 6p.", "The remaining notes are on the crystal's structure and ground state.", "r²SCAN can give a metal moments that are too large, or that the real one lacks, and can choose the wrong order."], "caution": "The crystal's structure or ground state is in some doubt; see the notes after the results.", "structure": {"cell": {"a": 8.344}, "sites": [["Ba", "8c", 0.25, 0.25, 0.25], ["Bi", "4a", 0, 0, 0], ["Mg", "4b", 0.5, 0.5, 0.5], ["O", "24e", 0.2503, 0, 0]], "relaxed_in": "r²SCAN", "starting_structure": "a calculated one from the Open Quantum Materials Database"}, "values": {"filled_shells": {"Ba 5p": {"electrons_per_atom": 5.9, "centre_eV": -10.28, "lower_mark_eV": -10.5, "upper_mark_eV": -9.6}, "Bi 6s": {"electrons_per_atom": 0.9, "centre_eV": -8.37, "lower_mark_eV": -8.7, "upper_mark_eV": -8.2}, "Bi 6p": {"electrons_per_atom": 1.1, "centre_eV": -3.74, "lower_mark_eV": -4.9, "upper_mark_eV": -2.4}, "O 2p": {"electrons_per_atom": 5.2, "centre_eV": -1.51, "lower_mark_eV": -4.2, "upper_mark_eV": -0.4}}, "states_at_the_fermi_level_per_eV_per_atom": 0.55, "mean_states_per_eV_per_atom_in_ranges_from_the_fermi_level": {"−1.5 to 0 eV": 1.25, "−0.3 to 0 eV": 0.61, "0 to 0.3 eV": 0.31, "0 to 1.5 eV": 0.062}, "shares_at_the_fermi_level_percent": {"O 2p": 96, "Ba 5d": 1, "the rest": 2}, "states_at_the_fermi_level_per_eV_per_atom_of_its_element": {"Ba 5d": 0.038, "Bi 6s": 0.0, "Bi 6p": 0.015, "O 2p": 0.88}}, "ground_state": {"method": "r²SCAN", "program": "our DFT code", "energy_above_hull_meV_per_atom": 69, "magnetic_order": "ferromagnetic"}, "notes_on_the_results": {"notes": ["Within 1.5 eV of the Fermi level the density of states, per eV and atom and averaged over about 0.1 eV, is highest (1.80) at −1.35 eV. It stays above half of that from −1.83 to −0.28 eV, which reaches beyond those 1.5 eV. Within 1.5 eV of the Fermi level it is lowest (0.000) at +1.10 eV.", "The remaining notes are on the crystal's structure and ground state.", "The crystal's carriers and moments are those of holes in its anions' p bands. A functional without exact exchange spreads such holes too far, and so can a hybrid on the same symmetric structure. A real crystal would probably trap them, on single anions or in bonds between two, and not be a magnetic metal."]}, "run_times": {"this_property": ["Our DFT code, r²SCAN single point with density of states, 2 runs (10 atoms, 8×8×8 k-mesh, 14×14×14 k-mesh for the density of states, spin-polarised): 13 to 22 s each on 16 vCPUs (AMD EPYC).", "Of these, the runs added for the analysis of the shells (methods run: r²SCAN) used 5.9 vCPU-minutes.", "Of these, the runs added for the analysis of the Fermi level (methods run: r²SCAN) used 3.5 vCPU-minutes.", "A calculation may also rest on runs that weren't added for it."]}}